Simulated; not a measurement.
{"material": "amorphous SiO₂/largely crystalline HfO₂ with an oxide layer of 50% Nb and 50% Tm", "family": "dipole layers between amorphous silica and largely crystalline hafnia", "design": {"dopant": "Tm", "codopant": "Nb", "share": 50}, "added_cations_1e14_per_cm2": {"Nb": 3.63, "Tm": 3.63}, "method": "Learned potentials made this structure. NEP89 quenched the two films, and PET-MAD relaxed them, and then, with every mass set to 25 u, melted the middle of the stack at 5000 K, held it at 3200 K for 4.5 ps, cooled it to 1400 K in 9 ps and then to 100 K, and relaxed it. r²SCAN in our DFT code at 500 eV (PAW, Γ point, dipole correction) then relaxed it for up to 12 steps, towards 0.12 eV/Å. Atoms tagged 0 stayed where the potentials put them, and those tagged 2 moved as one body. The undoped stacks' and crystalline oxides' values were calculated beforehand in our DFT code, with the same PAW files. A threshold shift is the vacuum step of a blank, which is the same stack with a layer of HfO₂, less this stack's. The learned potential is poor for open 4f shells, so it melted Lu in place of Tm, and only the DFT relaxation tells the two apart. There Tm is trivalent, with its 4f electrons held in the core, so their levels are left out of the gap.", "check_against_measurements": "This method missed its check: for six elements, differences between mean shifts were 0.32 V off, where 0.25 was allowed and predicting no change gives 0.44. That supports a large change's direction, and not its size. The other quantities are unchecked. No measured shift was compared for Nb. No measured shift was compared for Tm.", "limits": "There is no silicon channel, gate metal or fixed charge, and the layer was put at the interface by hand. The potentials have no explicit long-range electrostatics. PET-MAD's energies favour large dipoles more than r²SCAN's do, so it probably exaggerates differences between layers. The slab's free faces can set its gap. The melt's height is fixed by an assumed volume for each oxide, which the added thickness mostly repeats.", "note": "This is one small glass. Its step scatters from glass to glass by 0.6 to 1.2 V, depending on the layer, so only the mean of many is a prediction. A state's shares are as our DFT code divides it among the atoms, and another division would give other shares.", "caution": "Some of these results are doubtful; see the notes after them.", "zero_of_the_shifts": "The blank only adds HfO₂ to HfO₂, which should shift nothing, yet its vacuum step lies 0.26 ± 0.05 V from that of the stack with no layer, for an unknown cause. So the zero of these shifts is unsure by about that much, and those from the blank were mostly more negative than the measured ones. This layer's mean shift is negative from the blank and positive from the stack with no layer, so the calculation doesn't show which way it moves a threshold.", "threshold_shift_of_all_cells_V": {"mean": -0.153, "standard_error": 0.073, "cells": 128, "mean_from_the_stack_with_no_layer": 0.112}, "r2SCAN": {"vacuum_step_hafnia_less_silica_eV": -0.301, "slab_gap_eV": 3.477, "highest_filled_state_shares": {"Si": 0.0, "O": 0.94, "Hf": 0.06, "Nb": 0.0, "Tm": 0.0}, "lowest_empty_state_shares": {"Si": 0.01, "O": 0.33, "Hf": 0.03, "Nb": 0.61, "Tm": 0.02}, "threshold_shift_V": -0.095, "largest_force_left_eV_per_angstrom": 0.097, "dopants": {"Nb": {"effective_coordination_number": 4.39, "oxygen_bond_angstrom": 1.903, "share_of_its_oxygens_on_Si": 0.35, "share_of_its_oxygens_on_Hf": 0.45}, "Tm": {"effective_coordination_number": 5.44, "oxygen_bond_angstrom": 2.244, "share_of_its_oxygens_on_Si": 0.26, "share_of_its_oxygens_on_Hf": 0.42}}, "Si_O_Si_bridges": 42, "oxygens_on_one_Si": 12, "O_O_bonds": 0}, "structure_from_the_learned_potentials": {"cell_angstrom": [10.5, 10.5, 30.0], "elements": "Si O O Si Si Si Si O O Si Si O Si O O O O O O Si O O Si O O O O Si O Si O Si O O O O O O Si O O O Si O Si O Si Si O Si O Si Si O O Si O O O O O O O Si O Si O O O O O O O O O O Hf O O O O O O Hf Hf O Hf Hf Hf Hf O Hf O O Hf Hf Hf O O O O O O Hf Hf O O O O O O O Hf O O Hf O O O O O Hf O Hf O O O O O O O Hf O Hf O Hf Hf O O O Hf O Hf Hf Nb O Tm O O Tm Nb O O O O Tm O O Nb O O O O O O O Nb Tm", "tags": "111001111100101010001101100110101000101010111000011100101001101101110101111211211211111112111211211121221121112122111221211122121221121121112211111111111111111111111111", "positions_angstrom": [[5.8, 9.022, 14.822], [4.381, 4.134, 10.619], [3.583, 7.524, 11.721], [3.596, 3.694, 6.494], [5.059, 10.08, 8.314], [7.91, 4.948, 11.832], [2.819, 6.158, 12.19], [7.634, 0.489, 11.326], [7.714, 0.562, 18.066], [0.485, 8.219, 14.672], [6.963, 6.134, 8.082], [6.933, 4.547, 8.372], [8.935, 10.214, 10.792], [4.485, 0.013, 5.104], [8.833, 4.629, 13.118], [4.47, 0.942, 7.618], [7.373, 8.748, 14.974], [0.477, 1.61, 7.761], [4.698, 9.013, 7.166], [1.615, 8.083, 6.953], [3.9, 5.093, 12.825], [10.32, 5.76, 9.249], [4.222, 6.594, 6.447], [0.205, 3.849, 11.35], [7.941, 3.775, 10.667], [10.227, 4.294, 7.104], [6.672, 10.283, 8.481], [4.802, 8.494, 12.175], [6.344, 5.132, 12.222], [5.058, 1.201, 6.101], [1.234, 9.172, 13.577], [3.952, 9.093, 5.703], [9.893, 0.204, 9.565], [4.401, 7.62, 5.166], [2.312, 8.982, 5.744], [0.42, 6.954, 6.881], [1.638, 7.635, 15.753], [8.428, 6.353, 7.379], [4.344, 2.985, 9.473], [5.656, 6.439, 7.19], [1.947, 6.279, 13.576], [4.059, 3.789, 8.042], [3.514, 0.196, 10.765], [3.521, 1.724, 10.182], [7.241, 3.254, 9.284], [4.502, 2.638, 5.65], [7.608, 0.792, 7.582], [0.862, 3.185, 7.578], [8.03, 2.126, 8.453], [7.465, 7.613, 10.667], [5.171, 4.984, 17.599], [0.807, 4.788, 10.153], [9.959, 5.845, 7.62], [2.048, 3.235, 6.478], [8.532, 8.725, 10.305], [10.395, 0.1, 8.015], [6.744, 7.067, 9.345], [1.39, 3.783, 9.005], [3.802, 5.15, 5.846], [4.128, 9.753, 9.579], [4.481, 10.118, 11.991], [8.996, 0.065, 7.153], [0.998, 1.43, 13.107], [5.034, 4.174, 12.107], [0.916, 9.347, 7.754], [0.956, 10.396, 12.516], [5.865, 2.449, 9.538], [6.237, 8.205, 11.523], [6.688, 1.162, 6.266], [1.932, 5.696, 10.919], [2.917, 7.122, 7.362], [7.711, 0.772, 15.398], [1.133, 1.518, 18.108], [6.728, 8.539, 20.608], [4.666, 7.559, 18.869], [6.709, 0.528, 24.896], [8.602, 7.66, 19.167], [9.956, 7.017, 17.8], [8.639, 6.304, 23.256], [6.311, 4.312, 20.41], [3.345, 2.69, 18.026], [9.903, 4.264, 22.515], [6.936, 6.036, 15.846], [6.799, 0.023, 19.946], [0.944, 8.443, 17.507], [2.292, 9.646, 18.381], [2.785, 1.06, 19.187], [2.958, 8.38, 19.885], [0.136, 2.656, 21.56], [5.237, 6.104, 23.766], [9.152, 7.888, 21.132], [5.565, 2.57, 21.902], [8.742, 10.476, 20.403], [3.55, 9.695, 23.724], [5.415, 6.348, 20.338], [10.319, 6.232, 21.964], [7.576, 7.882, 22.55], [3.919, 5.021, 19.984], [7.0, 3.23, 18.073], [4.69, 0.303, 18.296], [6.622, 5.105, 24.74], [1.509, 4.926, 16.811], [0.342, 7.805, 23.02], [5.469, 10.146, 23.706], [9.833, 1.003, 18.868], [3.4, 10.287, 20.795], [7.383, 2.97, 22.806], [3.888, 7.481, 21.503], [6.338, 6.314, 22.095], [6.019, 1.864, 20.017], [1.961, 2.767, 22.641], [0.964, 0.986, 20.53], [2.714, 0.839, 22.468], [6.035, 8.174, 23.876], [9.391, 4.488, 17.705], [5.802, 7.012, 17.213], [8.804, 2.022, 13.219], [6.355, 0.56, 22.088], [4.595, 4.391, 22.742], [7.112, 6.264, 18.968], [3.483, 6.835, 24.268], [2.842, 4.346, 21.58], [1.199, 8.374, 20.758], [8.4, 9.685, 16.453], [8.518, 9.561, 23.167], [9.862, 1.096, 22.611], [9.526, 5.751, 20.026], [8.874, 2.691, 24.845], [9.818, 9.484, 18.282], [1.81, 5.93, 22.233], [4.43, 1.581, 23.292], [0.586, 5.34, 18.581], [7.582, 3.569, 15.308], [8.151, 1.22, 23.726], [1.185, 4.116, 20.209], [10.208, 9.598, 21.871], [8.276, 4.347, 23.941], [0.237, 3.67, 14.761], [10.298, 9.282, 15.78], [1.869, 6.985, 18.624], [2.433, 7.963, 23.024], [1.428, 9.894, 22.772], [8.134, 4.301, 19.337], [4.967, 3.461, 18.904], [10.277, 2.996, 13.071], [4.209, 6.35, 15.736], [8.932, 5.384, 15.229], [3.695, 2.492, 20.705], [5.439, 2.836, 12.905], [5.482, 4.347, 15.555], [7.81, 2.262, 16.585], [5.544, 2.189, 16.296], [5.021, 8.143, 13.738], [9.591, 1.83, 16.935], [5.091, 8.899, 16.302], [1.674, 2.677, 16.368], [2.023, 10.344, 11.276], [2.928, 0.892, 15.958], [2.576, 5.674, 15.323], [5.443, 0.095, 14.538], [9.238, 2.697, 19.988], [9.921, 7.066, 14.436], [8.323, 6.415, 11.325], [7.378, 8.414, 17.693], [3.238, 3.932, 15.215], [9.963, 10.081, 12.043], [4.62, 0.547, 16.421], [6.824, 1.223, 13.107]]}, "structure_after_r2SCAN": {"cell_angstrom": [10.5, 10.5, 30.0], "elements": "Si O O Si Si Si Si O O Si Si O Si O O O O O O Si O O Si O O O O Si O Si O Si O O O O O O Si O O O Si O Si O Si Si O Si O Si Si O O Si O O O O O O O Si O Si O O O O O O O O O O Hf O O O O O O Hf Hf O Hf Hf Hf Hf O Hf O O Hf Hf Hf O O O O O O Hf Hf O O O O O O O Hf O O Hf O O O O O Hf O Hf O O O O O O O Hf O Hf O Hf Hf O O O Hf O Hf Hf Nb O Tm O O Tm Nb O O O O Tm O O Nb O O O O O O O Nb Tm", "tags": "111001111100101010001101100110101000101010111000011100101001101101110101111211211211111112111211211121221121112122111221211122121221121121112211111111111111111111111111", "positions_angstrom": [[5.681, 9.323, 14.718], [4.371, 4.228, 10.576], [3.553, 7.698, 11.611], [3.596, 3.694, 6.494], [5.059, 10.08, 8.314], [7.918, 5.055, 11.776], [2.804, 6.337, 12.101], [7.62, 0.624, 11.271], [7.546, 0.926, 17.94], [0.391, 8.494, 14.59], [6.963, 6.134, 8.082], [6.933, 4.547, 8.372], [8.909, 10.315, 10.776], [4.485, 0.013, 5.104], [8.828, 4.795, 13.074], [4.47, 0.942, 7.618], [7.27, 9.114, 14.829], [0.477, 1.61, 7.761], [4.698, 9.013, 7.166], [1.615, 8.083, 6.953], [3.918, 5.32, 12.752], [10.328, 5.795, 9.231], [4.222, 6.594, 6.447], [0.206, 3.978, 11.325], [7.952, 3.828, 10.661], [10.227, 4.294, 7.104], [6.672, 10.283, 8.481], [4.781, 8.643, 12.089], [6.348, 5.262, 12.139], [5.058, 1.201, 6.101], [1.24, 9.392, 13.534], [3.952, 9.093, 5.703], [9.903, 0.247, 9.557], [4.401, 7.62, 5.166], [2.312, 8.982, 5.744], [0.42, 6.954, 6.881], [1.532, 7.939, 15.69], [8.428, 6.353, 7.379], [4.355, 3.041, 9.474], [5.656, 6.439, 7.19], [1.907, 6.502, 13.458], [4.059, 3.789, 8.042], [3.475, 0.283, 10.704], [3.494, 1.806, 10.138], [7.254, 3.263, 9.292], [4.502, 2.638, 5.65], [7.608, 0.792, 7.582], [0.862, 3.185, 7.578], [8.03, 2.126, 8.453], [7.45, 7.7, 10.62], [5.047, 5.328, 17.44], [0.838, 4.849, 10.114], [9.959, 5.845, 7.62], [2.048, 3.235, 6.478], [8.503, 8.83, 10.294], [10.395, 0.1, 8.015], [6.74, 7.116, 9.308], [1.39, 3.783, 9.005], [3.802, 5.15, 5.846], [4.076, 9.795, 9.548], [4.483, 10.266, 11.907], [8.996, 0.065, 7.153], [0.971, 1.612, 13.025], [5.013, 4.345, 12.055], [0.916, 9.347, 7.754], [0.927, 10.578, 12.454], [5.868, 2.486, 9.586], [6.21, 8.285, 11.467], [6.688, 1.162, 6.266], [1.969, 5.785, 10.833], [2.917, 7.122, 7.362], [7.543, 1.096, 15.282], [0.992, 1.901, 17.982], [6.605, 8.955, 20.454], [4.532, 7.917, 18.73], [6.567, 0.971, 24.762], [8.468, 8.073, 19.049], [9.837, 7.425, 17.693], [8.497, 6.748, 23.122], [6.186, 4.726, 20.279], [3.239, 3.034, 17.905], [9.761, 4.707, 22.381], [6.842, 6.363, 15.74], [6.632, 0.445, 19.808], [0.812, 8.844, 17.4], [2.166, 10.046, 18.259], [2.637, 1.45, 19.071], [2.852, 8.78, 19.754], [-0.007, 3.1, 21.435], [5.095, 6.548, 23.632], [9.023, 8.323, 21.005], [5.424, 3.013, 21.771], [8.597, 10.899, 20.269], [3.408, 10.139, 23.59], [5.286, 6.743, 20.223], [10.178, 6.677, 21.836], [7.434, 8.326, 22.416], [3.79, 5.412, 19.853], [6.869, 3.616, 17.944], [4.596, 0.638, 18.192], [6.48, 5.549, 24.606], [1.38, 5.268, 16.723], [0.2, 8.248, 22.886], [5.327, 10.59, 23.572], [9.693, 1.416, 18.753], [3.264, 10.689, 20.673], [7.241, 3.414, 22.672], [3.773, 7.889, 21.376], [6.216, 6.746, 21.967], [5.866, 2.286, 19.884], [1.819, 3.211, 22.507], [0.836, 1.433, 20.411], [2.572, 1.282, 22.334], [5.893, 8.618, 23.742], [9.241, 4.925, 17.531], [5.696, 7.34, 17.092], [8.778, 2.189, 13.165], [6.213, 1.003, 21.955], [4.453, 4.834, 22.609], [6.983, 6.662, 18.842], [3.341, 7.279, 24.134], [2.698, 4.782, 21.461], [1.098, 8.789, 20.644], [8.285, 10.039, 16.326], [8.376, 10.005, 23.033], [9.72, 1.539, 22.477], [9.38, 6.171, 19.892], [8.732, 3.135, 24.711], [9.687, 9.892, 18.148], [1.668, 6.374, 22.099], [4.288, 2.025, 23.158], [0.465, 5.76, 18.461], [7.462, 3.889, 15.181], [8.009, 1.663, 23.592], [1.048, 4.552, 20.087], [10.067, 10.038, 21.756], [8.134, 4.79, 23.807], [0.192, 3.883, 14.704], [10.177, 9.59, 15.64], [1.734, 7.382, 18.524], [2.291, 8.406, 22.89], [1.286, 10.338, 22.638], [7.994, 4.719, 19.173], [4.825, 3.866, 18.779], [10.25, 3.165, 13.036], [4.103, 6.718, 15.617], [8.865, 5.638, 15.219], [3.541, 2.896, 20.598], [5.367, 3.042, 12.915], [5.376, 4.686, 15.37], [7.632, 2.594, 16.475], [5.423, 2.519, 16.17], [4.952, 8.367, 13.667], [9.417, 2.179, 16.821], [4.999, 9.212, 16.205], [1.602, 3.021, 16.249], [1.984, 10.464, 11.216], [2.824, 1.202, 15.859], [2.472, 6.028, 15.257], [5.28, 0.375, 14.419], [9.112, 3.13, 19.838], [9.864, 7.311, 14.361], [8.337, 6.508, 11.241], [7.273, 8.766, 17.534], [3.14, 4.286, 15.148], [9.925, 10.217, 12.037], [4.515, 0.863, 16.31], [6.784, 1.418, 13.051]]}, "notes_on_the_results": {"known_limit": "Where our DFT code holds a lanthanide's 4f shell in the core, it uses pslibrary's PAW files with an added f projector. That projector was set by agreement with VASP, so a repeat in VASP isn't wholly independent. "}, "run_times": ["melt and quench of 2 cells with the learned potential PET-MAD, 64 runs (168 atoms): 2,195 to 6,364 s each on 4 vCPUs (AMD EPYC, Intel Xeon).", "r²SCAN relaxation in our DFT code, 128 runs (168 atoms): 156 to 834 s each on 16 vCPUs (AMD EPYC, Intel Xeon).", "HSE06 single point in our DFT code, 4 runs (168 atoms): 662 to 961 s each on 16 vCPUs (AMD EPYC)."]}